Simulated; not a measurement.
{"formula": "CoCO3", "space_group": "Pnma", "property": "effective masses", "method": {"name": "r²SCAN+U without spin–orbit coupling or phonons, as the bare bands' conductivity masses, averaged over each edge's carriers at 300 K", "program": "The DFT code and BoltzTraP2 26.3.1"}, "notes": ["A carrier's mass is the harmonic mean over directions.", "The distance to the next band is the least at one k-point, among the states within 0.1 eV of the edge.", "The moments are held in their order, which a real crystal may have lost at 300 K. Another order, even of nearly the same energy, can halve or double a heavy mass.", "Values are capped at 50 mₑ. A heavier mass is only rough, and the interpolation's noise can make it far too light.", "These masses can depend strongly on the U, and with the same U two codes differed by a quarter in one of our tests. Real carriers in such a crystal may hop as small polarons, which are left out.", "Coordinates of k are in the reciprocal axes of the conventional cell.", "The remaining notes are on the crystal's structure and ground state.", "In our tests on oxides, the gap in r²SCAN with a U missed measured ones by 0.5 eV on average, and was about as often too wide as too narrow.", "r²SCAN+U can choose the wrong magnetic order, or give one to a crystal that really has none."], "caution": "Some of these results are doubtful; see the notes after them.", "values": {"electron_mass_mₑ": 15, "electron_masses_by_direction_mₑ": {"along a": 7.8, "along c": 15, "along b": "over 50"}, "electron_density_of_states_mass_mₑ": 20, "effective_density_of_conduction_states_at_300_K_per_cm3": 2.2e+21, "conduction_bottom_at": "near k = (0, 0.5, 0.23)", "distance_to_the_next_conduction_band_of_its_spin_eV": 0.0, "hole_mass_mₑ": 6.9, "hole_masses_by_direction_mₑ": {"along b": 4.9, "along a": 8.5, "along c": 8.7}, "hole_density_of_states_mass_mₑ": 7.4, "effective_density_of_valence_states_at_300_K_per_cm3": 5e+20, "valence_top_at": "Γ", "distance_to_the_next_valence_band_of_its_spin_eV": 0.0}, "structure": {"cell": {"a": 5.885, "b": 7.594, "c": 4.33}, "sites": [["Co", "4a", 0, 0, 0], ["C", "4c", 0.1312, 0.25, 0.4991], ["O", "4c", 0.0426, 0.25, 0.2304], ["O", "8d", 0.1806, 0.1033, 0.6333]], "relaxed_in": "r²SCAN+U (U = 2.3 eV on Co)", "starting_structure": "a calculated one from the Open Quantum Materials Database"}, "ground_state": {"method": "r²SCAN+U", "program": "dft", "energy_above_hull_meV_per_atom": 34, "magnetic_order": "antiferromagnetic"}, "notes_on_the_results": {"notes": ["Electrons, whose edge lies at a point near k = (0, 0.5, 0.23): 7.78 mₑ along a, 14.6 along c and 440 along b, with a harmonic mean of 15.1. Their density-of-states mass, with all bands and valleys, is 19.9 mₑ. At the edge's own wavevector, the next band of its spin lies 0.27 eV higher. Among the states within 0.1 eV of the edge, that vertical distance falls to zero.", "The remaining notes are on the crystal's structure and ground state.", "The crystal lies 34 meV per atom above another structure of this formula, a measured one (COD 9007713) in space group R-3c."], "on_the_method": {"known_error": "We have no test on magnets or on bands as narrow as its electrons' and holes', whose masses depend strongly on the functional and the U, and whose real carriers often hop as small polarons."}}, "run_times": {"this_property": ["r²SCAN+U single point with band energies, 6 runs (20 atoms, 200 k-points, spin-polarised): from 17 s (bands at 1 k-point) to 43 s (bands at 320 k-points) on 16 vCPUs (AMD EPYC), summing to 3.3 min.", "BoltzTraP2, band interpolation and Boltzmann transport (20 atoms, 16 bands, 489 irreducible k-points): 10 s on 4 vCPUs (AMD EPYC).", "Together these used 53 vCPU-minutes."]}}